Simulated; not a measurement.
{"formula": "Ba3V4O13", "space_group": "C2/c", "property": "relaxed structure and ground state", "method": {"name": "r²SCANh", "program": "dft", "in_general": "The crystal is relaxed with density functional theory in a plane-wave PAW code, using r²SCANh, a hybrid of r²SCAN with a tenth of exact exchange, with spin. DFT starts from a learned potential's guess (PET-MAD or PET-OMat) where that lies near the starting structure, and from the starting structure too where the guess goes far. A few collinear magnetic orders are tried wherever a moment survives, and the relaxation keeps the starting symmetry unless such an order lowers it. All this is at 0 K, for perfectly ordered crystals, without zero-point energy, spin–orbit coupling, a Hubbard U or long-range dispersion forces. Here r²SCAN relaxes each crystal first and searches its magnetic orders. r²SCANh then relaxes it again on a coarser k-mesh, and its energy is corrected to the usual mesh by the change that r²SCAN shows between the two. That leaves an error of about 2 meV per atom in an insulator, and up to 20 in a metal. Where both functionals give a crystal no moments and a gap of over 0.15 eV, and r²SCAN shows that the coarser mesh displaces its structure, that is corrected in the same way."}, "values": {"volume_Å3_per_atom": 16.8, "density_g_per_cm3": 4.07, "band_gap_eV": 4.33, "least_direct_gap_eV": 4.38, "magnetic_order": "none"}, "structure": {"cell": {"a": 15.932, "b": 8.873, "c": 10.227, "beta": 111.64}, "sites": [["Ba", "4e", 0, 0.1011, 0.25], ["Ba", "8f", 0.2028, 0.1714, 0.6901], ["V", "8f", 0.0903, 0.1927, -0.002], ["V", "8f", 0.1109, 0.4773, 0.3643], ["O", "4e", 0, 0.4235, 0.25], ["O", "8f", 0.0196, 0.1589, 0.5455], ["O", "8f", 0.1108, 0.3924, -0.0075], ["O", "8f", 0.1291, 0.0959, 0.8914], ["O", "8f", 0.1437, 0.1384, 0.1654], ["O", "8f", 0.1619, 0.3201, 0.4356], ["O", "8f", 0.1665, 0.4521, 0.7723]], "relaxed_in": "r²SCANh", "starting_structure": "a measured one from the Crystallography Open Database", "before_relaxation": {"space_group": "C2/c", "cell": {"a": 16.1, "b": 8.947, "c": 10.173, "beta": 114.39}, "sites": [["Ba", "4e", 0, 0.1186, 0.25], ["Ba", "8f", 0.2056, 0.1639, 0.6982], ["V", "8f", 0.092, 0.1864, 0.0027], ["V", "8f", 0.1147, 0.4885, 0.3688], ["O", "4e", 0, 0.437, 0.25], ["O", "8f", 0.0202, 0.1669, 0.5463], ["O", "8f", 0.1273, 0.3801, 0.0062], ["O", "8f", 0.1277, 0.0811, 0.9004], ["O", "8f", 0.1455, 0.1336, 0.1771], ["O", "8f", 0.1645, 0.3283, 0.4408], ["O", "8f", 0.1674, 0.4442, 0.7731]]}}, "measured": ["Measured at an unlisted temperature: a = 16.100 Å, b = 8.947 Å, c = 10.173 Å and β = 114.39° (Gatehouse et al., Journal of Solid State Chemistry 71, 390, 1987; COD 1529972). The relaxed volume is 0.7% larger. In the measured cell, the relaxed fractional coordinates put every atom within 0.27 Å of its measured place."], "notes_on_the_results": {"notes": ["Relaxed Ba₃V₄O₁₃: space group C2/c, 40 atoms in the primitive cell, 16.80 Å³ per atom, 4.07 g/cm³", "Neighbours: Ba1 has 11 O at 2.68 to 3.23 Å. Ba2 has 9 O (8 at 2.74 to 2.89 and 1 at 3.55 Å) and 1 V at 3.48 Å [1 more O at 3.70 Å]. V1 and V2 have 4 O at 1.64 to 1.81 Å [VO₄ tetrahedron, angles 106 to 113°]. O1 has 2 V at 1.79 Å (149° apart) and 1 Ba at 2.86 Å. O2, O5 and O6 have 1 V at 1.64 to 1.68 Å and 3 Ba at 2.74 to 3.23 Å. O3 has 2 V at 1.75 and 1.81 Å (136° apart) and 1 Ba at 3.55 Å. O4 and O7 have 1 V at 1.64 to 1.68 Å and 2 Ba at 2.68 to 2.80 Å. The shortest V–V distance is 3.30 Å.", "DFT ends in this structure both from the starting structure and from a learned potential's guess. Those two relaxations were in r²SCAN, from whose result r²SCANh went on.", "Formation energy: −2.967 eV per atom, from bcc Ba (space group Im-3m), bcc V (space group Im-3m) and O₂ molecules.", "Magnetism: no moments.", "r²SCAN had relaxed the crystal to 16.88 Å³ per atom.", "Band gap (r²SCANh): 4.33 eV, indirect, from the zone-boundary point k = (0, 0, 0.5) to the zone-boundary point k = (1, 0, 0). The least direct gap is 4.38 eV, at the zone-boundary point k = (0.5, 0.5, −0.5). On this structure r²SCAN's gap is 3.45 eV, and its least direct gap is 3.50 eV. Here k is in the reciprocal axes of the conventional cell."]}, "run_times": {"this_calculation": ["The learned potential PET-OMat, first guess at the structure, which DFT may not use (40 atoms): 14 s on 4 vCPUs (AMD EPYC).", "r²SCAN single point, 5 runs (40 atoms): from 20 s (6 k-points) to 58 s (60 k-points) on 4 vCPUs, summing to 3.1 min.", "r²SCAN relaxation (40 atoms, 18 k-points, 9 steps): 4 s on one H100 GPU.", "r²SCAN relaxation (40 atoms, 12 k-points, 7 steps): 30 s on 4 vCPUs (AMD EPYC 9R45).", "r²SCANh relaxation (40 atoms, 6 k-points, 7 steps): 66 s on 16 vCPUs (AMD EPYC).", "r²SCAN single point with band energies, 2 runs (40 atoms, 18 k-points): 3 s (bands at 32 k-points) and 4 s (bands at 46 k-points) on one H100 GPU.", "r²SCANh single point with band energies (40 atoms, 12 k-points, bands at 3 k-points): 54 s on 32 vCPUs (Intel Xeon).", "Together these used 62 vCPU-minutes and 11 s of an H100."]}}